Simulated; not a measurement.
{"formula": "Cu3InTiTe4", "space_group": "P2_1/m", "property": "refractive index and optical absorption", "method": {"name": "r²SCAN+rVV10 by independent particles, moved to HSE06's gap, without excitons, local fields, phonons or spin–orbit coupling", "program": "dft", "known_error": "In our tests on 54 crystals with direct gaps over 1.2 eV, it missed the refractive index measured below the gap by 3% on average, while Abbe numbers were about a quarter too high, and absorption near the edge was often only half the measured."}, "notes": ["If p, d or f levels of Te form a band edge, spin–orbit coupling mixes them, which can brighten a weak or forbidden transition, though not one that parity forbids, and can shrink the spread between polarisations.", "The onsets share the error of HSE06's gap. In our tests on nine compounds of Cu with an early transition metal, HSE06 was usually too wide, by 0.3 eV on average, and in two such oxides of Ag it was within 0.25.", "Coordinates of k are in the reciprocal axes of the conventional cell.", "The remaining notes are on the crystal's structure and ground state.", "r²SCAN+rVV10 puts Cu's and Ag's filled d levels too high, so such a compound's gap is typically 0.6 to 1.1 eV too narrow, and can close."], "values": {"refractive_index_at_long_wavelengths": 3.44, "electronic_permittivity": 11.8, "refractive_index_at_589_nm": 4.77, "refractive_index_at_589_nm_by_polarisation": {"along b": 4.3, "at 27° from c": 4.69, "at 11° from a": 5.31}, "birefringence_at_long_wavelengths": 0.275, "birefringence_at_589_nm": 1.005, "abbe_number": null, "onset_of_direct_absorption_at_1_per_μm_eV": 1.54, "onset_above_band_gap_eV": 0.59, "onset_of_direct_absorption_at_10_per_μm_eV": 1.86, "direct_absorption_at_589_nm_per_μm": 26, "efficiency_of_an_ideal_solar_cell_0.5_μm_thick_by_direct_absorption_percent": 16.9}, "structure": {"cell": {"a": 5.996, "b": 8.028, "c": 10.126, "beta": 105.12}, "sites": [["Cu", "2e", 0.1653, 0.25, 0.3146], ["Cu", "4f", 0.2123, 0.009, 0.4991], ["In", "2e", 0.7214, 0.25, 0.9084], ["Ti", "2e", 0.6513, 0.25, 0.2905], ["Te", "2e", 0.2944, 0.25, 0.0847], ["Te", "2e", 0.5326, 0.25, 0.5273], ["Te", "4f", 0.1049, 0.0146, 0.7305]], "relaxed_in": "r²SCAN+rVV10", "starting_structure": "a calculated one from the Open Quantum Materials Database"}, "ground_state": {"method": "r²SCAN+rVV10", "program": "dft", "energy_above_hull_meV_per_atom": 125, "magnetic_order": "none"}, "notes_on_the_results": {"notes": ["Every transition is moved up by 0.51 eV, which makes the least direct gap 1.42 eV, as in HSE06. The band gap in HSE06 is 0.95 eV, and without phonons nothing is absorbed between the two.", "The transition across r²SCAN+rVV10's least direct gap, at a point near k = (0.43, 0, −0.62), is weak: its Kane energy 2|p|²/m is 0.08 eV, as a mean over polarisations. The first transition at that point whose mean Kane energy is 1 eV or more lies 0.37 eV higher.", "Some polarisation reaches 1 per μm at 1.48 eV, and at 1.72 eV all of them do, a spread of 0.24 eV. The first polarisation lies along b and the last at 40° from a, 90° apart.", "Up to 8 eV, the mean ε₂, smoothed by 0.1 eV, has a peak of 16 at 2.4 eV.", "Light of 589 nm lies above the direct gap, so the index there is the real part of a complex one, which we haven't tested and which can change fast with the wavelength. The mean index doesn't rise from 656 nm to 486, where it is 4.58 and 3.81, so it has no Abbe number.", "Sunlight (AM1.5G) offers 51.0 mA/cm² above the band gap of 0.95 eV, of which a film 500 nm thick on a mirror, with no reflection at its front, absorbs 28.4 by direct transitions. With only the radiative loss of a perfect absorber with that gap, a film's efficiency would be 16.9%. With so indirect a gap a real film also absorbs with a phonon's help, as silicon does, and could be far more efficient."]}, "run_times": {"this_property": ["HSE06 single point with band energies (18 atoms, 36 k-points, bands at 7 k-points): 66 s on 32 vCPUs (Intel Xeon).", "HSE06 single point (18 atoms, 36 k-points): 61 s on 32 vCPUs (Intel Xeon).", "r²SCAN+rVV10 single point with independent-particle optics (18 atoms, 72 k-points, 241 bands, k·p interpolation between the k-points): 1.8 min on 16 vCPUs (Intel Xeon).", "r²SCAN+rVV10 single point with independent-particle optics (18 atoms, 72 k-points, 1 k-point for the optics, 38 empty bands): 61 s on 16 vCPUs (Intel Xeon).", "Together these used 1.9 vCPU-hours."]}}